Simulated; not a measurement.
{"formula": "C14H14BrNO", "space_group": "P-1", "property": "band gap", "method": {"name": "HSE06, without phonons or spin–orbit coupling, but for the values that name the coupling", "program": "dft", "known_error": ""}, "notes": ["HSE06's band edges were sought on its k-mesh, at points where the ground state's bands lie at or near their edges, and where its own levels pointed to a narrower gap. So a place that symmetry doesn't fix is usually taken from those bands, and is only rough.", "Coordinates of k are in the reciprocal axes of the conventional cell."], "caution": "The crystal's structure or ground state is in some doubt; see the notes after the results.", "values": {"band_gap_eV": 2.73, "gap_type": "indirect", "valence_top_at": "zone-boundary point k = (0.5, 0.5, 0)", "conduction_bottom_at": "zone-boundary point k = (0, 0, 0.5)", "least_direct_gap_eV": 2.82, "least_direct_gap_at": "near k = (0.29, 0.49, −0.03)", "band_gap_with_spin_orbit_eV": 2.72}, "structure": {"cell": {"a": 7.983, "b": 8.804, "c": 9.576, "alpha": 66.94, "beta": 74.68, "gamma": 79.09}, "sites": [["C", "2i", 0.0035, 0.2121, 0.1713], ["C", "2i", -0.0071, 0.5986, 0.7041], ["C", "2i", 0.0608, 0.3494, 0.167], ["C", "2i", 0.1004, 0.691, 0.5738], ["C", "2i", 0.1573, 1.0215, 0.6956], ["C", "2i", 0.1598, 0.8365, 0.566], ["C", "2i", 0.2589, 0.1248, 0.5648], ["C", "2i", 0.2669, 0.9357, 0.4347], ["C", "2i", 0.3014, 0.2763, 0.5609], ["C", "2i", 0.319, 0.0804, 0.4293], ["C", "2i", 0.4007, 0.3754, 0.429], ["C", "2i", 0.428, 0.1843, 0.2973], ["C", "2i", 0.4706, 0.3286, 0.2965], ["C", "2i", 0.4118, 0.5607, 0.8383], ["H", "2i", 0.054, 0.5124, 0.2891], ["H", "2i", 0.0394, 0.1665, 0.0769], ["H", "2i", 0.1093, 1.0478, 0.8013], ["H", "2i", 0.1498, 0.4169, 0.0633], ["H", "2i", 0.1421, 0.6602, 0.4699], ["H", "2i", 0.2558, 0.3079, 0.6642], ["H", "2i", 0.3059, 0.8979, 0.3346], ["H", "2i", 0.3232, 0.0646, 0.9707], ["H", "2i", 0.3156, 0.5225, 0.799], ["H", "2i", 0.4311, 0.4936, 0.4219], ["H", "2i", 0.3458, 0.6205, 0.9213], ["H", "2i", 0.4668, 0.1852, 0.901], ["H", "2i", 0.4776, 0.1482, 0.1965], ["H", "2i", 0.5129, 0.5538, 0.1034], ["O", "2i", 0.3433, 0.1805, 0.9109], ["N", "2i", 0.1067, 0.8821, 0.6971], ["Br", "2i", 0.2254, 0.8013, 0.1182]], "relaxed_in": "r²SCAN+rVV10", "starting_structure": "a measured one from the Crystallography Open Database"}, "ground_state": {"method": "r²SCAN+rVV10", "program": "dft", "energy_above_hull_meV_per_atom": 166, "band_gap_eV": 2.12, "magnetic_order": "none"}, "notes_on_the_results": {"notes": ["The gap with spin–orbit coupling is HSE06's, less the 0.01 eV that the coupling takes from the gap in r²SCAN on this structure.", "The remaining notes are on the crystal's structure and ground state.", "The crystal's relaxation moved far from the starting structure.", "Its volume ends 7% smaller and its cell's b ends 8% shorter than in the measured structure from which it began. The calculation leaves out thermal and zero-point expansion."]}, "run_times": {"this_property": ["HSE06 single point with band energies (62 atoms, 18 k-points, bands at 7 k-points): 48 s on 32 vCPUs (Intel Xeon).", "r²SCAN single point, 2 runs (62 atoms): 7 s (18 k-points) and 23 s (72 k-points) on 16 vCPUs.", "r²SCAN single point with band energies, 3 runs (62 atoms, 18 k-points): from 16 s (bands at 30 k-points) to 35 s (bands at 95 k-points) on 16 vCPUs (Intel Xeon), summing to 71 s.", "r²SCAN+SOC single point with band energies (62 atoms, 18 k-points, with a search for the band edges over many further k-points): 18 s on 16 vCPUs (AMD EPYC).", "Together these used 57 vCPU-minutes.", "Of these, the runs added for a study of the band edges with spin–orbit coupling (methods run: r²SCAN, r²SCAN+SOC) used 32 vCPU-minutes.", "A calculation may also rest on runs that weren't added for it."]}}